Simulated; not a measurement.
{"formula": "MnGe", "space_group": "P2_13", "property": "orbital make-up of the electronic states", "method": {"name": "r²SCAN, with Löwdin's projections of the states", "program": "our DFT code", "known_error": "In our tests on 61 crystals, our DFT code and VASP agreed within 0.05 eV on a centre and 1 point on a share nine times in ten, but another choice of orbitals often changes a share by 10 to 60% of itself, and typically moves a centre by 0.1 eV, or by 0.3 for an early metal's d and 0.7 for a metal's p."}, "notes": ["Our DFT code projects the states on free atoms' orbitals, made orthogonal by Löwdin's method, and our own script averages over energy, so counts and shares are approximate.", "A shell's centre is the mean energy of the middle 80% of its filled states, over all its element's atoms, and its marks are the means around their 10% and 90% points. Its count includes its share of the bonds, so a formally empty shell has one too.", "Energies are from the Fermi level, and states are counted down to −12 eV, or −17 for Ge 4s and Ge 4p. A shell may have gaps between its marks, so its centre is a mean and needn't be a level. Weight in a distant band can pull a mark far out, and the centre too.", "Densities of states are of both spins, and are converged to about 5%, except beside narrow peaks and in dips. Those at the Fermi level are averaged over about 0.1 eV, so beside a steep edge they take in its tail.", "The rest of the states lies in shells that aren't named, such as most elements' outer s, or in no orbital, as between the atoms. Most metals' empty p shells aren't projected on, so their neighbours' counts and shares take in part of that weight.", "The remaining notes are on the crystal's structure and ground state.", "A real form can lie above another if it is made at high pressure or temperature. DFT can also misrank two forms, as r²SCAN puts rutile above anatase, and hcp Co above bcc.", "A non-collinear magnetic order, of which none was calculated, may be lower.", "r²SCAN can give a metal moments that are too large, or that the real one lacks, and can choose the wrong order.", "r²SCAN's large moments on Mn made several metals' volumes over 5% too large in our tests."], "caution": "The crystal's structure or ground state is in some doubt; see the notes after the results.", "values": {"filled_shells": {"Mn 3d": {"electrons_per_atom": 5.8, "centre_eV": -2.63, "lower_mark_eV": -4.6, "upper_mark_eV": -0.7}, "Ge 4s": {"electrons_per_atom": 1.5, "centre_eV": -8.99, "lower_mark_eV": -11.8, "upper_mark_eV": -3.2}, "Ge 4p": {"electrons_per_atom": 3.0, "centre_eV": -4.04, "lower_mark_eV": -8.5, "upper_mark_eV": -1.0}}, "states_at_the_fermi_level_per_eV_per_atom": 0.41, "mean_states_per_eV_per_atom_in_ranges_from_the_fermi_level": {"−1.5 to 0 eV": 0.62, "−0.3 to 0 eV": 0.53, "0 to 0.3 eV": 0.41, "0 to 1.5 eV": 0.6}, "shares_at_the_fermi_level_percent": {"Mn 3d": 67, "Ge 4p": 23, "Ge 4s": 4, "the rest": 6}, "states_at_the_fermi_level_per_eV_per_atom_of_its_element": {"Mn 3d": 0.55, "Ge 4s": 0.029, "Ge 4p": 0.19}}, "structure": {"cell": {"a": 4.855}, "sites": [["Mn", "4a", 0.3619, 0.3619, 0.3619], ["Ge", "4a", 0.6558, 0.6558, 0.6558]], "relaxed_in": "r²SCAN", "starting_structure": "a calculated one from the Materials Project"}, "ground_state": {"method": "r²SCAN", "program": "our DFT code", "energy_above_hull_meV_per_atom": 88, "magnetic_order": "antiferromagnetic"}, "notes_on_the_results": {"notes": ["Within 1.5 eV of the Fermi level the density of states, per eV and atom and averaged over about 0.1 eV, is highest (0.80) at +1.40 eV. Within 1.5 eV of the Fermi level it is lowest (0.40) at +0.05 eV.", "The remaining notes are on the crystal's structure and ground state.", "Another structure of this formula, one built by analogy with a form of NiGe, in space group P6_3/mmc, lies 57 meV per atom below the crystal.", "In its magnetic order, a distortion strains the crystal by up to 1.0% and shifts atoms by up to 0.04 Å, which is averaged out in the structure that is given."]}, "run_times": {"this_property": ["Our DFT code, r²SCAN single point with density of states (16 atoms, 200 k-points, 1,400-point k-mesh for the density of states, spin-polarised): 4.8 min on 16 vCPUs (Intel Xeon)."]}}